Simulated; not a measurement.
{"formula": "KLiYF5", "space_group": "P2_1/c", "property": "orbital make-up of the electronic states", "method": {"name": "r²SCAN, with Löwdin's projections of the states", "program": "our DFT code", "known_error": "In our tests on 61 crystals, our DFT code and VASP agreed within 0.05 eV on a centre and 1 point on a share nine times in ten, but another choice of orbitals often changes a share by 10 to 60% of itself, and typically moves a centre by 0.1 eV, or by 0.3 for an early metal's d and 0.7 for a metal's p."}, "notes": ["Our DFT code projects the states on free atoms' orbitals, made orthogonal by Löwdin's method, and our own script averages over energy, so counts and shares are approximate.", "A shell's centre is the mean energy of the middle 80% of its filled states, over all its element's atoms, and its marks are the means around their 10% and 90% points. Its count includes its share of the bonds, so a formally empty shell has one too.", "What a shell has below the lowest energy that is counted, as in the 2s bands of N, O and F, is left out, so its count can be short.", "Energies are from the valence-band top, and states are counted down to −12 eV, or −17 for K 3p. A shell may have gaps between its marks, so its centre is a mean and needn't be a level. Weight in a distant band can pull a mark far out, and the centre too.", "The shares of the highest filled and the lowest empty state are means over any states that are degenerate with them. Those within 0.3 eV can differ, since a flatter band nearby can outweigh that state.", "The d shell of Y is wide enough to take in part of the neighbours' states, so its weight in the filled states can be too high.", "The remaining notes are on the crystal's structure and ground state.", "The gap of a halide in r²SCAN is typically 25 to 35% too narrow, by our tests."], "caution": "Some of these results are doubtful; see the notes after them.", "structure": {"cell": {"a": 6.381, "b": 23.691, "c": 6.307, "beta": 113.35}, "sites": [["K", "4e", 0.1573, 0.2009, 0.4595], ["K", "4e", 0.2567, 0.0495, 0.5444], ["Li", "4e", 0.2198, 0.5021, 0.5546], ["Li", "4e", 0.352, 0.7496, 0.9633], ["Y", "4e", 0.1065, 0.6259, 0.6827], ["Y", "4e", 0.4715, 0.626, 0.3178], ["F", "4e", 0.0177, 0.5316, 0.6903], ["F", "4e", 0.0855, 0.7137, 0.7861], ["F", "4e", 0.1223, 0.6113, 0.0486], ["F", "4e", 0.1625, 0.1226, 0.1731], ["F", "4e", 0.2565, 0.6776, 0.4678], ["F", "4e", 0.2586, 0.1327, 0.8269], ["F", "4e", 0.3236, 0.5726, 0.5375], ["F", "4e", 0.46, 0.6379, 0.9524], ["F", "4e", 0.4651, 0.0371, 0.2482], ["F", "4e", 0.4876, 0.2222, 0.2279]], "relaxed_in": "r²SCAN", "starting_structure": "a calculated one from the Materials Project"}, "values": {"filled_shells": {"K 3p": {"electrons_per_atom": 6.0, "centre_eV": -9.12, "lower_mark_eV": -9.2, "upper_mark_eV": -9.0}, "Y 4d": {"electrons_per_atom": 1.0, "centre_eV": -1.89, "lower_mark_eV": -2.5, "upper_mark_eV": -0.9}, "F 2p": {"electrons_per_atom": 5.7, "centre_eV": -1.08, "lower_mark_eV": -2.2, "upper_mark_eV": -0.3}}, "shares_within_0.3_eV_of_the_valence_band_top_percent": {"F 2p": 98, "the rest": 1}, "shares_within_0.3_eV_of_the_conduction_band_bottom_percent": {"Y 4d": 11, "F 2p": 2, "the rest": 87}, "shares_of_the_highest_filled_state_percent": {"F 2p": 99, "the rest": 1}, "shares_of_the_lowest_empty_state_percent": {"Y 4d": 7, "F 2p": 1, "the rest": 92}}, "ground_state": {"method": "r²SCAN", "program": "our DFT code", "energy_above_hull_meV_per_atom": 0, "magnetic_order": "none"}, "notes_on_the_results": {"notes": ["The highest energy at which K 3p holds most of the states is −8.94 eV, and the next band begins 6.25 eV above that.", "The rest of the states lies in shells that aren't named, such as most elements' outer s, or in no orbital, as between the atoms. At the conduction-band bottom it is so large that the named shells are a poor description. Most metals' empty p shells aren't projected on, so their neighbours' counts and shares take in part of that weight."]}, "run_times": {"this_property": ["Our DFT code, r²SCAN single point with density of states (64 atoms, 75 k-points, 300-point k-mesh for the density of states): 14 min on 16 vCPUs (Intel Xeon)."]}}